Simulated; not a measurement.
{"formula": "Co4RhIr", "space_group": "F-43m", "property": "plasma frequency and Fermi velocity", "method": {"name": "r²SCAN", "program": "The DFT code and BoltzTraP2 26.3.1", "known_error": "In our tests on 28 metals, its plasma frequencies missed the measured ones by 13% in the median and were mostly too high, most of all in the magnets Fe and FeSn, at 1.7 and 2.6 times the measured."}, "notes": ["BoltzTraP2 interpolated the bands from 104 irreducible k-points. The sums over the Fermi surface are at 300 K, without spin–orbit coupling. The plasma frequency is Drude's, unscreened. All electrons are taken to have one mean free path λ, which isn't calculated. Correlations that make electrons heavier are left out.", "These are the figures of the magnetic order that is given, and can change much with that order.", "The remaining notes are on the crystal's structure and ground state.", "r²SCAN puts the magnetic metals Cr, Fe and Co too low in energy beside many of their compounds, so one that has been made can seem unstable, most of all where that element is among its competing phases.", "The magnetic orders were compared without spin–orbit coupling, which is strong on Rh and Ir, and can change which is lowest.", "r²SCAN can give a metal moments that are too large, or that the real one lacks, and can choose the wrong order."], "values": {"plasma_frequency_eV": 5.48, "rms_fermi_velocity_1e5_m_per_s": 4.87, "resistivity_times_mean_free_path_1e-16_ohm_m2": 9.6, "spin_polarisation_of_current_percent": 39}, "structure": {"cell": {"a": 6.608}, "sites": [["Co", "16e", 0.6248, 0.6248, 0.6248], ["Rh", "4a", 0, 0, 0], ["Ir", "4c", 0.25, 0.25, 0.25]], "relaxed_in": "r²SCAN", "starting_structure": "a calculated one from the Alexandria database"}, "ground_state": {"method": "r²SCAN", "program": "dft", "energy_above_hull_meV_per_atom": 1, "magnetic_order": "ferromagnetic"}, "notes_on_the_results": {"notes": ["The mean plasma frequency is 4.58 eV for the majority spin and 3.02 eV for the minority spin, which add in squares. In these sums the two spins have 0.11 and 0.47 states per eV and atom, with root-mean-square velocities of 9.24 and 2.99 × 10⁵ m/s. With one relaxation time, the current's spin polarisation is 39%, in favour of the majority spin."]}, "run_times": {"this_property": ["r²SCAN single point with band energies, 2 runs (6 atoms, 11×11×11 k-mesh, spin-polarised): 29 s (bands at 45 k-points) and 37 s (bands at 104 k-points) on 4 vCPUs (Intel Xeon).", "r²SCAN single point with band energies (6 atoms, 11×11×11 k-mesh, bands at 320 k-points, spin-polarised): 31 s on 16 vCPUs (Intel Xeon).", "BoltzTraP2, band interpolation and Boltzmann transport, 2 runs (6 atoms, 10 bands): 20 s (104 irreducible k-points) and 25 s (45 irreducible k-points) on 4 vCPUs (AMD EPYC).", "Together these used 16 vCPU-minutes."]}}